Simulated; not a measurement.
{"formula": "CuRhGeS4", "space_group": "Imma", "property": "lattice thermal conductivity", "of": {"temperature_K": 600}, "method": {"name": "the phonons' Boltzmann equation with three-phonon, four-phonon and isotope scattering, and wave-like tunnelling between branches, on forces from r²SCAN", "program": "The DFT code, phono3py 4.13 and FourPhonon 1.3, with our own scripts for the force constants", "known_error": "In our test of r²SCAN near 300 K on 44 crystals that are bonded in three dimensions, it lay typically 13% above single crystals' measured values and 50% above polycrystals', and one in ten was off by a factor of 2."}, "notes": ["The crystal is taken as perfectly ordered, and any mixing of its elements on one kind of site, as in a solid solution, would usually lower the conductivity, and greatly if their masses differ widely.", "The conductivity is a mean over directions, for the perfect lattice as it is at 0 K, whether or not that survives to this temperature.", "The force constants were fitted to the forces in 100 randomly displaced supercells, with Born charges found by perturbation theory with r²SCAN.", "The strongest bonds set the cubic forces' share, which says little of a loosely held atom.", "The carriers' medians are weighted by the heat that each mode carries, and that of the free path needn't be the product of the other two. These medians follow whichever modes still carry the heat, so more scattering can raise them.", "Branches are counted from the lowest at each wavevector.", "The phonons' mesh has 630 wavevectors, and a listed mode's share of the heat is that of all its equivalent wavevectors together. The modes nearest Γ also stand for the longer waves that the mesh misses, so their shares, and those of the lowest frequencies, depend on the mesh.", "Tunnelling between branches is in the conductivity, and is left out of the shares of the heat and of the medians.", "An element's sites are numbered in the order in which the structure lists them.", "Wavevectors q are in the reciprocal axes of the conventional cell.", "The remaining notes are on the crystal's structure and ground state.", "r²SCAN puts Cu's and Ag's filled d levels too high, so such a compound's gap is typically 0.6 to 1.1 eV too narrow, and can close."], "values": {"conductivity_W_per_m_K": 5.4, "conductivity_by_axis_W_per_m_K": {"a": 5.0, "b": 5.5, "c": 5.6}, "isotopically_pure_conductivity_W_per_m_K": 5.4, "conductivity_in_100_nm_grains_W_per_m_K": 3.2, "conductivity_by_axis_within_one_100_nm_grain_W_per_m_K": {"a": 3.0, "b": 3.3, "c": 3.2}, "frequency_below_which_heat_is_carried_in_100_nm_grains_cm-1": {"50%": 70, "90%": 156}, "percent_of_heat_by_the_lowest_three_branches_in_100_nm_grains": 78, "lattice_thermal_diffusivity_mm2_per_s": 2.3, "isochoric_heat_capacity_MJ_per_m3_K": 2.32, "heat_carriers": {"median_free_path_nm": 64, "median_speed_km_per_s": 3.2, "median_lifetime_ps": 17, "percent_of_heat_capacity_that_carries_half_the_heat": 0.51}, "frequency_below_which_heat_is_carried_cm-1": {"50%": 52, "90%": 127}, "percent_of_heat_by_frequency_cm-1": {"0 to 20": 6, "20 to 40": 29, "40 to 60": 26, "60 to 80": 18, "80 to 100": 10, "100 to 120": 2, "120 to 140": 2, "140 to 160": 3, "160 to 180": 1, "over 180": 4}, "percent_of_heat_by_branch": {"1": 30, "2": 36, "3": 21, "4": 1, "5": 1, "6": 0, "7 to 42": 11}, "modes_that_carry_the_most_heat": [{"branch": 1, "at": "q = (0, 0, 1/5)", "equivalent_wavevectors": 2, "frequency_cm-1": 25, "speed_km_per_s": 3.6, "lifetime_ps": 87, "percent_of_heat": 2.5}, {"branch": 3, "at": "q = (0, 1/7, 0)", "equivalent_wavevectors": 2, "frequency_cm-1": 41, "speed_km_per_s": 5.9, "lifetime_ps": 33, "percent_of_heat": 2.5}, {"branch": 2, "at": "q = (1/9, 1/7, 1/5)", "equivalent_wavevectors": 8, "frequency_cm-1": 39, "speed_km_per_s": 3.5, "lifetime_ps": 32, "percent_of_heat": 2.4}, {"branch": 2, "at": "q = (1/9, 0, 0)", "equivalent_wavevectors": 2, "frequency_cm-1": 20, "speed_km_per_s": 3.7, "lifetime_ps": 110, "percent_of_heat": 2.3}, {"branch": 2, "at": "q = (1/9, 1/7, 0)", "equivalent_wavevectors": 4, "frequency_cm-1": 32, "speed_km_per_s": 3.6, "lifetime_ps": 50, "percent_of_heat": 2.2}, {"branch": 3, "at": "q = (1/9, 0, 0)", "equivalent_wavevectors": 2, "frequency_cm-1": 32, "speed_km_per_s": 5.9, "lifetime_ps": 42, "percent_of_heat": 2.2}, {"branch": 3, "at": "q = (0, 0, 1/5)", "equivalent_wavevectors": 2, "frequency_cm-1": 39, "speed_km_per_s": 5.7, "lifetime_ps": 31, "percent_of_heat": 2.2}, {"branch": 3, "at": "q = (1/9, 0, 1/5)", "equivalent_wavevectors": 4, "frequency_cm-1": 52, "speed_km_per_s": 5.8, "lifetime_ps": 18, "percent_of_heat": 2.1}], "heat_capacity_weighted_anharmonic_linewidth_percent_of_frequency": 2.2, "cubic_forces_at_classical_thermal_displacements_percent_of_harmonic": 21, "four_phonon_percent_of_heat_carrying_phonons_scattering": 12, "tunnelling_percent_of_conductivity": 5}, "structure": {"cell": {"a": 6.99, "b": 7.059, "c": 9.795}, "sites": [["Cu", "4e", 0, 0.25, 0.6199], ["Rh", "4a", 0, 0, 0], ["Ge", "4c", 0.25, 0.25, 0.25], ["S", "8h", 0, 0.0109, 0.2413], ["S", "8i", 0.2271, 0.25, 0.0079]], "relaxed_in": "r²SCAN", "starting_structure": "a calculated one from the Alexandria database"}, "ground_state": {"method": "r²SCAN", "program": "dft", "energy_above_hull_meV_per_atom": 0, "magnetic_order": "none"}, "notes_on_the_results": {"notes": ["The conductivity would be 14% higher without four-phonon scattering, and unchanged in the relaxation-time approximation.", "Our own correction for the longest sound waves, which phono3py's mesh samples poorly, gives 15% of the conductivity.", "The grains' walls are taken to scatter every phonon. The conductivity in grains includes 0.27 W/(m K) of tunnelling, which was calculated again with the walls' scattering added to the modes' widths. The values by axis within one grain include tunnelling.", "Tunnelling isn't calculated again for the mean values without four-phonon scattering and with one isotope of each element, but is held at 0.27 W/(m K).", "By the fitted force constants, the lowest optical mode at Γ is 100 cm⁻¹, moving the atoms mostly along b, with 81% of its kinetic energy on Ge and 11% on S; and the lowest mode of the waves that double the cell, at q = (1/2, 0, 1/2), is 70 cm⁻¹, moving the atoms mostly along b, with 27% of its kinetic energy on Rh, 27% on S (14% on S1 and 13% on S2), 25% on Ge and 20% on Cu. A mode can be low because its atoms are heavy, so these shares needn't show which atom is held most loosely.", "A separate calculation of its harmonic spectrum, by frozen waves, found no imaginary mode at its own wavevectors."]}, "run_times": {"this_property": ["Drawing of randomly displaced supercells: 2 s on 4 vCPUs (AMD EPYC).", "r²SCAN single point, 104 runs: from 7 s (42 atoms, 9 k-points) to 29 s (70 atoms, 16 k-points) on 16 vCPUs (AMD EPYC), summing to 25 min.", "r²SCAN DFPT permittivity and Born charges with their ground state (14 atoms, 180 k-points, further k-points of its own for the field's response): 80 s on 16 vCPUs (AMD EPYC).", "phono3py and FourPhonon, phonon Boltzmann transport with three-phonon scattering and randomly sampled four-phonon processes, after a fit of force constants to given forces (14 atoms, 630 three-phonon q-points): 3.6 min on 16 vCPUs (Intel Xeon).", "Together these used 7.9 vCPU-hours."]}}